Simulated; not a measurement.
{"formula": "Ba2ZnWO6", "space_group": "Fm-3m", "property": "the electronic and static permittivities, Born charges and optical vibrations at Γ", "method": {"name": "the dielectric response, starting from the crystal as relaxed in HSE06", "program": "our DFT code", "run_in": "HSE06", "as_run": ["Our DFT code calculated the response to a field and the vibrations at Γ by perturbation theory in HSE06, for the relaxed crystal."], "by_quantity": ["birefringence: HSE06, of the electrons alone, at long wavelengths; in size", "refractive index: HSE06, of the electrons alone, at long wavelengths"], "in_general": "Perturbation theory gives the electronic permittivity and, except in most magnets, the Born charges. Where it can't take the ground state's functional, another stands in. Harmonic vibrations give the ions' part. Against measurements, r²SCAN's electronic permittivity was typically 5% off (HSE06's 2%), at worst 31% high or 66% low, and the top frequency 3%. Across 120 crystals, r²SCAN's static permittivity was typically 4% off below 20, and 21% above. Our DFT code gives the electrons' response and force constants. A repeat uses VASP. Our own scripts take slopes where runs give only forces or Berry phases, impose symmetry and sum rules, find the modes, and apply Gonze and Lee's formulas."}, "notes": ["Our DFT code calculated the response to a field and the vibrations at Γ by perturbation theory in HSE06, for the relaxed crystal."], "structure": {"cell": {"a": 8.123}, "sites": [["Ba", "8c", 0.25, 0.25, 0.25], ["Zn", "4a", 0, 0, 0], ["W", "4b", 0.5, 0.5, 0.5], ["O", "24e", 0.2639, 0, 0]], "relaxed_in": "HSE06", "starting_structure": "a calculated one from the Materials Project"}, "values": {"electronic_permittivity": 4.31, "static_permittivity": 36.5, "refractive_index": 2.077, "birefringence": 0, "lowest_optical_vibration_at_Γ_in_cm⁻¹": 116, "highest_vibration_at_Γ_without_the_longitudinal_shift_in_cm⁻¹": 837, "highest_vibration_at_Γ_with_the_longitudinal_shift_in_cm⁻¹": 837}, "notes_on_the_results": {"notes": ["Electronic permittivity ε∞, with the ions held: 4.31. Well below the gap and above the vibrations, the mean gives a refractive index of 2.077.", "Born charges in e, as means over directions: Ba +2.80, Zn +3.23, W +7.12, O −2.66 (principal values −4.18, −1.90 and −1.90).", "Static permittivity, with the ions free and the cell held: 36.5. Of the 32.1 that the ions add to the mean, 15.9 comes from the vibration at 142 cm⁻¹ (kinetic energy 81% Zn and 16% O), 9.96 from that at 124 cm⁻¹ (54% Ba, 24% W and 20% O) and 5.15 from that at 303 cm⁻¹ (51% O and 43% W). The polar vibrations' mean frequency, weighted by what each adds and taken over inverse squares, is 147 cm⁻¹.", "Optical vibrations at Γ, without the longitudinal shift, in cm⁻¹: 116 (×3), 120 (×3), 124* (×3), 142* (×3), 255 (×3), 303* (×3), 435 (×3), 534 (×2), 576* (×3), 837. Those marked * are infrared-active. The lowest one's kinetic energy is 100% Ba, and the highest one's 100% O. With the field that a long polar wave brings, the polar vibrations reach 713 cm⁻¹ at most, so the highest frequency is still the 837 of one that isn't polar."]}, "run_times": {"this_calculation": ["Our DFT code, HSE06 DFPT Γ-point phonons with their ground state (10 atoms, 4×4×4 k-mesh): 2.1 min on 16 vCPUs (AMD EPYC).", "Our DFT code, HSE06 single point (10 atoms, 16 k-points): 13 s on 16 vCPUs (AMD EPYC).", "Our DFT code, HSE06 DFPT permittivity and Born charges with their ground state (10 atoms, 16 k-points, 32-point k-mesh for the field's response in a reduced basis, 3×3×3 k-mesh for the exact exchange in that response): 4.0 min on 16 vCPUs (AMD EPYC).", "Together these used 1.7 vCPU-hours."]}}